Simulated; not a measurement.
{"formula": "Zr3Ni2", "space_group": "Immm", "property": "electric field gradients and quadrupole couplings", "method": {"name": "r²SCAN", "program": "our DFT code", "known_error": "In our tests on 74 crystals, 83 quadrupole couplings of various elements lay typically 10% from the measured ones, and within 25% four times in five, though small ones can be far off."}, "notes": ["The gradients are for atoms at rest. Vzz is the tensor's principal value of largest size. A coupling is the size of eQVzz/h, for the isotope's tabulated quadrupole moment Q (Stone, IAEA, INDC(NDS)-0833, 2021). A site's number counts its element's sites in the structure's order.", "The gradient at Ni is less sure than the known error says. In our repeats of gradients over 0.3 × 10²¹ V/m² that passed our other checks, our DFT code's and VASP's sizes differed by over a quarter at 17 of 48 sites of Ni and 12 of 44 of Ir, against 4% of all others."], "caution": "Some of these results are doubtful; see the notes after them.", "values": {"sites": {"Zr1": {"Vzz_1e21_V_per_m2": 8.47, "asymmetry": 0.34, "isotope": "91Zr", "quadrupole_coupling_size_MHz": 36.0, "highest_NQR_line_MHz": 10.6}, "Zr2": {"Vzz_1e21_V_per_m2": 1.08, "asymmetry": 0.73, "isotope": "91Zr", "quadrupole_coupling_size_MHz": 4.6, "highest_NQR_line_MHz": 1.27}, "Ni": {"Vzz_1e21_V_per_m2": 7.55, "asymmetry": 0.02, "Vzz_axis": "along a", "isotope": "61Ni", "quadrupole_coupling_size_MHz": 29.6, "highest_NQR_line_MHz": 14.8}}}, "structure": {"cell": {"a": 3.393, "b": 6.121, "c": 8.747}, "sites": [["Zr", "2a", 0, 0, 0], ["Zr", "4j", 0.5, 0, 0.3021], ["Ni", "4h", 0, 0.1963, 0.5]], "relaxed_in": "r²SCAN", "starting_structure": "a calculated one from the Alexandria database"}, "ground_state": {"method": "r²SCAN", "program": "our DFT code", "energy_above_hull_meV_per_atom": 88, "magnetic_order": "none"}, "notes_on_the_results": {"notes": ["By Löwdin's projections, Ni's d orbitals hold 8.80 electrons, and dxy + dx²−y² − (dxz + dyz)/2 − dz² is +0.02, with z along the axis of Vzz. These counts move charge from anions to cations, so they compare only between sites with like neighbours, and to about 0.03 electron. A positive imbalance makes Vzz more positive, but uneven p orbitals, which aren't counted, often outweigh it.", "At Zr1 and Zr2, a coarser mesh of k-points may change the gradient by up to a quarter, or by 0.04 × 10²¹ V/m² where it is small.", "The remaining notes are on the crystal's structure and ground state.", "Another structure of this formula, one from OQMD in space group P4/mbm, lies 30 meV per atom below the crystal."]}, "run_times": {"this_property": ["Our DFT code, r²SCAN single point with electric field gradients (5 atoms, 4,320 k-points): 22 s on 16 vCPUs (Intel Xeon).", "Our DFT code, r²SCAN single point with electric field gradients (5 atoms, 2,160 k-points): 36 s on 4 vCPUs (Intel Xeon).", "Our DFT code, r²SCAN single point (5 atoms, 1,152 k-points): 37 s on 4 vCPUs (Intel Xeon).", "Together these used 11 vCPU-minutes."]}}